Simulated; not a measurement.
{"formula": "Ba2SnSbTe5", "space_group": "Cmc2_1", "property": "plasma frequency and Fermi velocity", "method": {"name": "r²SCAN+rVV10", "program": "The DFT code and BoltzTraP2 26.3.1", "known_error": "In our tests on 28 metals, its plasma frequencies missed the measured ones by 13% in the median and were mostly too high, most of all in the magnets Fe and FeSn, at 1.7 and 2.6 times the measured."}, "notes": ["BoltzTraP2 interpolated the bands from 165 irreducible k-points. The sums over the Fermi surface are at 300 K, without spin–orbit coupling. The plasma frequency is Drude's, unscreened. All electrons are taken to have one mean free path λ, which isn't calculated. Correlations that make electrons heavier are left out."], "values": {"plasma_frequency_eV": 1.78, "rms_fermi_velocity_1e5_m_per_s": 4.25, "resistivity_times_mean_free_path_1e-16_ohm_m2": 73.2, "lowest_plasma_frequency_eV": 0.32, "highest_plasma_frequency_eV": 2.89, "resistivity_times_mean_free_path_along_best_axis_1e-16_ohm_m2": 30.6, "resistivity_times_mean_free_path_along_worst_axis_1e-16_ohm_m2": null}, "structure": {"cell": {"a": 4.902, "b": 20.15, "c": 13.396}, "sites": [["Ba", "4a", 0, 0.1141, 0], ["Ba", "4a", 0, 0.1253, 0.3793], ["Sn", "4a", 0, 0.4361, 0.2382], ["Sb", "4a", 0, 0.2166, 0.6631], ["Te", "4a", 0, 0.0446, 0.6367], ["Te", "4a", 0, 0.2848, 0.0241], ["Te", "4a", 0, 0.3069, 0.3256], ["Te", "4a", 0, 0.357, 0.6877], ["Te", "4a", 0, 0.4977, 0.921]], "relaxed_in": "r²SCAN+rVV10", "starting_structure": "a calculated one from the Alexandria database"}, "ground_state": {"method": "r²SCAN+rVV10", "program": "dft", "energy_above_hull_meV_per_atom": 33, "magnetic_order": "none"}, "notes_on_the_results": {"notes": ["The plasma frequency is 2.89 eV along a, 1.05 along c and 0.32 along b, with a root mean square of 1.78. On their own k-mesh, these sums have 0.25 states per eV and atom at the Fermi level.", "The resistivity times λ is 30.6 × 10⁻¹⁶ Ω m² along a, 130 along c and 1600 along b, with a harmonic mean of 73.2. A product of over 999 isn't given as a value, since it is only rough, and the k-mesh's noise can make it far too low."]}, "run_times": {"this_property": ["r²SCAN+rVV10 single point with band energies, 5 runs (18 atoms, 80 k-points): from 26 s (bands at 28 k-points) to 2.3 min (bands at 320 k-points) on 16 vCPUs, summing to 6.1 min.", "BoltzTraP2, band interpolation and Boltzmann transport, 3 runs (18 atoms, 4 bands): from 2 s (28 irreducible k-points) to 2 s (165 irreducible k-points) on 4 vCPUs (Intel Xeon), summing to 6 s.", "Together these used 98 vCPU-minutes."]}}